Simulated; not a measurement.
{"formula": "InMoO4", "space_group": "C2/c", "property": "magnetic ordering temperature, exchange couplings and magnons", "method": {"name": "r²SCAN+U (U = 2.7 eV on Mo) fit to collinear orders' energies, with a classical Monte Carlo", "program": "The DFT code and UppASD 6.0.2", "known_error": "On oxides and fluorides with a U it was mostly too low, and came within a quarter of the measured ordering temperature for 7 of 9 in our first test but only 1 of 11 in a second, where it gave 0.1 to 2 times the measured one, and it was far too high for a ferromagnetic iodide."}, "notes": ["The couplings are from the energies of collinear orders, with the relaxed crystal held. 19 runs were made, in cells of up to 24 atoms. The k-meshes have 40 to 75 points.", "The magnons are from linear spin-wave theory without anisotropy.", "The Curie–Weiss temperature is much rougher than an ordering temperature, and can have the wrong sign where couplings compete.", "A coupling's neighbours are the number of such pairs that an atom of its first site has, on average.", "With the same couplings, quantum spins S would have mean-field and Curie–Weiss temperatures (S + 1)/S times as large as these classical ones.", "With a U the couplings and magnons may still be too strong. Classical spins order too low, which can hide that in the temperature.", "The remaining notes are on the crystal's structure and ground state.", "The gap in r²SCAN+U may be too narrow, but a U on Mo or W can also open a gap in a crystal that is really a metal.", "r²SCAN+U can choose the wrong magnetic order, or give one to a crystal that really has none.", "A U can give moments to a compound with one d electron that really has none, as it does the metal SrVO₃, and VO₂, whose ions really pair."], "caution": "The crystal's structure or ground state is in some doubt; see the notes after the results.", "values": {"neel_temperature_K": 38, "mean_field_temperature_K": 81, "curie_weiss_temperature_K": -89, "model_keeps_the_order": true, "magnon_bandwidth_meV": 42, "fastest_magnon_speed_km_per_s": 16, "slowest_magnon_speed_km_per_s": 7.3, "mean_spins_with_what_they_induce_μB": {"Mo": 1.0}, "chief_couplings": [{"pair": "Mo–Mo", "distance_Å": 3.33, "neighbours": 2, "spins": "parallel", "J_meV": 0.7}, {"pair": "Mo–Mo", "distance_Å": 4.15, "neighbours": 2, "spins": "opposed", "J_meV": -9.0}, {"pair": "Mo–Mo", "distance_Å": 4.95, "neighbours": 2, "spins": "parallel", "J_meV": -0.33}, {"pair": "Mo–Mo", "distance_Å": 5.09, "neighbours": 2, "spins": "parallel", "J_meV": -0.7}, {"pair": "Mo–Mo", "distance_Å": 6.34, "neighbours": 2, "spins": "opposed", "J_meV": -2.1}, {"pair": "Mo–Mo", "distance_Å": 6.49, "neighbours": 4, "spins": "opposed", "J_meV": 0.1}, {"pair": "Mo–Mo", "distance_Å": 6.89, "neighbours": 2, "spins": "parallel", "J_meV": -0.18}]}, "structure": {"cell": {"a": 6.893, "b": 10.992, "c": 4.949, "beta": 132.54}, "sites": [["In", "4e", 0, 0.1381, 0.25], ["Mo", "4e", 0, 0.6011, 0.25], ["O", "8f", 0.1663, 0.2959, 0.6614], ["O", "8f", 0.2427, 0.4642, 0.2308]], "relaxed_in": "r²SCAN+U (U = 2.7 eV on Mo)", "starting_structure": "a calculated one from the Alexandria database"}, "ground_state": {"method": "r²SCAN+U", "program": "dft", "energy_above_hull_meV_per_atom": 42, "magnetic_order": "antiferromagnetic"}, "notes_on_the_results": {"notes": ["They are fitted to E = −Σ J e·e over pairs of unit vectors, so a positive J favours parallel spins. There are 9 couplings, out to 6.9 Å, which take in those of longer bonds. Of the couplings, 2 are too small to tell from none, and taken as none. The fit has no separate term for 2 bonds within that reach, the shortest at 6.19 Å, so their couplings are either missing or taken in by others. The fit misses the energies by 0.11 meV per spin, where those energies span 24 meV per spin.", "All of one atom's couplings add up to: Mo +20.9 meV. In such a sum each counts as positive where it favours this order. In the model, parallel spins lie 22 meV per spin above this order, with the structure held.", "In the model this order is stable against every small turn, so no spiral, canting or other order lies lower.", "The remaining notes are on the crystal's structure and ground state.", "Another structure of this formula, one from Alexandria in space group Cmmm, lies 33 meV per atom below the crystal.", "A U works against bonds between atoms of Mo or W, and favours moments in their place. In this crystal, atoms of Mo or W have moments, and their polyhedra share edges or faces. Not all such neighbours really bond. But if these do, their moments, their couplings and the gap may be false, and a form with shorter bonds may be more stable. An oxide may also seem much more stable than it is: of 36 with such moments, the U lowered the energy above the hull in 28, and by over 100 meV per atom in 11."]}, "run_times": {"this_property": ["r²SCAN+U single point, 17 runs (24 atoms, spin-polarised): from 9 s (40 k-points) to 18 s (48 k-points) on 16 vCPUs (AMD EPYC), summing to 3.2 min.", "r²SCAN+U single point, 2 runs (12 atoms, 75 k-points, spin-polarised): 11 to 15 s each on 4 vCPUs (AMD EPYC).", "UppASD, classical Heisenberg Monte Carlo temperature scan with the model's ground state and spin waves (4 spins and 32 couplings per cell, supercells of some thousands of spins): 27 s on 16 vCPUs (AMD EPYC).", "Together these used 60 vCPU-minutes."]}}